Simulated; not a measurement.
{"formula": "LaInAl3", "space_group": "Imma", "property": "plasma frequency and Fermi velocity", "method": {"name": "r²SCAN", "program": "The DFT code and BoltzTraP2 26.3.1", "known_error": "In our tests on 28 metals, its plasma frequencies missed the measured ones by 13% in the median and were mostly too high, most of all in the magnets Fe and FeSn, at 1.7 and 2.6 times the measured."}, "notes": ["BoltzTraP2 interpolated the bands from 2921 irreducible k-points. The sums over the Fermi surface are at 300 K, without spin–orbit coupling. The plasma frequency is Drude's, unscreened. All electrons are taken to have one mean free path λ, which isn't calculated. Correlations that make electrons heavier are left out."], "values": {"plasma_frequency_eV": 4.2, "rms_fermi_velocity_1e5_m_per_s": 6.49, "resistivity_times_mean_free_path_1e-16_ohm_m2": 19.7, "lowest_plasma_frequency_eV": 3.42, "highest_plasma_frequency_eV": 5.3, "resistivity_times_mean_free_path_along_best_axis_1e-16_ohm_m2": 13.9, "resistivity_times_mean_free_path_along_worst_axis_1e-16_ohm_m2": 26.2}, "structure": {"cell": {"a": 4.611, "b": 6.795, "c": 14.184}, "sites": [["La", "4e", 0, 0.25, 0.3789], ["In", "4a", 0, 0, 0], ["Al", "4e", 0, 0.25, 0.6209], ["Al", "8h", 0, 0.0543, 0.7989]], "relaxed_in": "r²SCAN", "starting_structure": "a calculated one, made by putting other elements into a structure from the Materials Project or the Crystallography Open Database and relaxing it with the learned potential PET-OMat"}, "ground_state": {"method": "r²SCAN", "program": "dft", "energy_above_hull_meV_per_atom": 16, "magnetic_order": "none"}, "notes_on_the_results": {"notes": ["The plasma frequency is 5.30 eV along a, 3.62 along c and 3.42 along b, with a root mean square of 4.20. On their own k-mesh, these sums have 0.36 states per eV and atom at the Fermi level.", "The resistivity times λ is 13.9 × 10⁻¹⁶ Ω m² along a, 23.8 along c and 26.2 along b, with a harmonic mean of 19.7."]}, "run_times": {"this_property": ["r²SCAN single point with band energies, 10 runs (10 atoms, 192 k-points): from 6 s (bands at 159 k-points) to 27 s (bands at 1,173 k-points) on 16 vCPUs (AMD EPYC), summing to 2.3 min.", "BoltzTraP2, band interpolation and Boltzmann transport, 5 runs (10 atoms, 5 bands): from 5 s (65 irreducible k-points) to 48 s (2,921 irreducible k-points) on 4 vCPUs (AMD EPYC), summing to 74 s.", "Together these used 42 vCPU-minutes."]}}